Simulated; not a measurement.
{"formula": "In2AlN3", "space_group": "Cmc2_1", "property": "spontaneous polarisation and its reversal", "method": {"name": "r²SCAN, by the Berry phase along a path from a relaxed non-polar structure, at 0 K", "program": "The DFT code, with our own scripts for that structure, the path, the branch and the barrier", "known_error": "In our tests on 22 ferroelectric phases, the polarisation at 0 K was typically 28% from the one measured at finite temperature and usually too high, by half or more in all five with barriers under 5 meV per atom. At worst it was 6.6 times the measured one in SrBi₂Ta₂O₉ and 3.5 times in Sn₂P₂S₆, or 1.9 and 2.3 times other published values, which we took up only after seeing those misses. No measurement tests the barrier or the field."}, "notes": ["The polarisation is the change from the reference, a non-polar structure halfway to the reversed crystal, on the one branch that the Berry phase follows over 7 points of a path from there to the crystal, which are interpolated and not relaxed. It is the charge that this route carries, and one that moves other atoms, or turns whole molecules, can give another size or the opposite sign.", "The reference was relaxed with its symmetry held, and is given with its own axes, origin and order of sites.", "The shifts of the crystal's sites run from the reference to the crystal, and are measured from the mean of the N atoms.", "The reference is the top of the path. Another route could be easier.", "The ideal field comes from the path's steepest slope of the energy against the polarisation, with the whole crystal turning over at once. Real crystals switch at far lower fields, by moving the walls between domains, if they don't break down first.", "The remaining notes are on the crystal's structure and ground state.", "The gap in r²SCAN is typically 20 to 30% too narrow, by our tests."], "values": {"spontaneous_polarisation_μC_per_cm2": 113, "switching_barrier_upper_bound_meV_per_atom": 176, "polar_well_depth_upper_bound_meV_per_atom": 176, "ideal_switching_field_upper_bound_MV_per_cm": 32.9, "its_components_along_the_axes_μC_per_cm2": {"c": -113}, "quanta_between_branches_μC_per_cm2": {"c": 53.5}, "shifts_along_the_polarisation_Å": {"In": 0.64, "Al": 0.65, "N1": -0.17, "N2": 0.09}, "reference_band_gap_eV": 0.94, "reference_energy_above_the_crystal_meV_per_atom": 176, "reference_structure": {"space_group": "Cmcm", "cell": {"a": 10.698, "b": 6.195, "c": 4.757}, "sites": [["In", "8g", 0.1633, 0.1694, 0.25], ["Al", "4c", 0, 0.6584, 0.25], ["N", "4c", 0, 0.3607, 0.25], ["N", "8g", 0.1519, 0.8175, 0.25]]}}, "structure": {"cell": {"a": 10.206, "b": 5.874, "c": 5.442}, "sites": [["In", "8b", 0.1619, 0.1736, 0], ["Al", "4a", 0, 0.341, 0.4976], ["N", "4a", 0, 0.3681, 0.1488], ["N", "8b", 0.1512, 0.1817, 0.601]], "relaxed_in": "r²SCAN", "starting_structure": "a calculated one from the Alexandria database"}, "ground_state": {"method": "r²SCAN", "program": "dft", "energy_above_hull_meV_per_atom": 12, "magnetic_order": "none"}, "notes_on_the_results": {"notes": ["The path has a gap at every point that was calculated."]}, "run_times": {"this_property": ["r²SCAN relaxation, 2 runs (12 atoms): 19 s (120 k-points, 3 steps) and 37 s (72 k-points, 12 steps) on 4 vCPUs (Intel Xeon).", "r²SCAN single point (12 atoms, 252 k-points): 11 s on 4 vCPUs (Intel Xeon).", "r²SCAN single point with band energies (12 atoms, 175 k-points, bands at 151 k-points): 5 s on 16 vCPUs (AMD EPYC).", "r²SCAN single point with band energies (12 atoms, 175 k-points, bands at 18 k-points): 11 s on 4 vCPUs (Intel Xeon).", "r²SCAN single point with Berry-phase polarisation, 7 runs (12 atoms, 441 k-points): 53 to 71 s each on 4 vCPUs, summing to 7.0 min.", "Together these used 35 vCPU-minutes."]}}